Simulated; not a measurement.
{"formula": "Rb2PbPdBr6", "space_group": "Fm-3m", "property": "effective masses", "method": {"name": "r²SCAN+rVV10 without spin–orbit coupling or phonons, as the bare bands' conductivity masses, averaged over each edge's carriers at 300 K", "program": "The DFT code and BoltzTraP2 26.3.1", "known_error": "We have no test on magnets, whose masses depend strongly on the functional."}, "notes": ["The distance to the next band is the least at one k-point, among the states within 0.1 eV of the edge.", "The masses are averaged over magnetic domains.", "Spin–orbit coupling on its heavy atoms can change the masses markedly.", "The moments are held in their order, which a real crystal may have lost at 300 K. Another order, even of nearly the same energy, can halve or double a heavy mass.", "The remaining notes are on the crystal's structure and ground state.", "Without a U, the gap in r²SCAN+rVV10 of a compound with moments on an open d shell can be several times too narrow.", "r²SCAN+rVV10 can choose the wrong magnetic order, or give one to a crystal that really has none."], "caution": "Some of these results are doubtful; see the notes after them.", "structure": {"cell": {"a": 11.029}, "sites": [["Rb", "8c", 0.25, 0.25, 0.25], ["Pb", "4a", 0, 0, 0], ["Pd", "4b", 0.5, 0.5, 0.5], ["Br", "24e", 0.2627, 0, 0]], "relaxed_in": "r²SCAN+rVV10", "starting_structure": "a calculated one from the Open Quantum Materials Database"}, "values": {"electron_mass_mₑ": 1.2, "electron_density_of_states_mass_mₑ": 4.7, "effective_density_of_conduction_states_at_300_K_per_cm3": 2.5e+20, "distance_to_the_next_conduction_band_of_its_spin_eV": 0.0, "hole_mass_mₑ": 0.2, "hole_density_of_states_mass_mₑ": 0.46, "effective_density_of_valence_states_at_300_K_per_cm3": 7.9e+18, "distance_to_the_next_valence_band_of_its_spin_eV": 0.55}, "ground_state": {"method": "r²SCAN+rVV10", "program": "dft", "energy_above_hull_meV_per_atom": 65, "magnetic_order": "antiferromagnetic", "kind_of_order_is_decided_in_this_method": false}, "notes_on_the_results": {"notes": ["The gap of these bands, 0.38 eV, is well under HSE06's, 1.00, so a light band's mass is probably too light.", "The magnetic cell is twice as large as the crystal's primitive cell. That folds the bands, so the next band can be the same one, brought from another wavevector.", "The remaining notes are on the crystal's structure and ground state.", "The magnetic order is undecided, since the states that were compared may fill their orbitals differently.", "In its magnetic order, a distortion strains the crystal by up to 0.4% and shifts atoms by up to 0.03 Å, which is averaged out in the structure that is given."]}, "run_times": {"this_property": ["r²SCAN+rVV10 single point with band energies, 7 runs (20 atoms, 64 k-points, spin-polarised): from 11 s (bands at 16 k-points) to 3.1 min (bands at 257 k-points) on 16 vCPUs (Intel Xeon), summing to 11 min.", "BoltzTraP2, band interpolation and Boltzmann transport (20 atoms, 6 bands, 618 irreducible k-points): 8 s on 4 vCPUs (AMD EPYC).", "Together these used 2.9 vCPU-hours."]}}